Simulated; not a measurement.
{"material": "amorphous SiO₂/largely crystalline HfO₂ with an oxide layer of 50% Al and 50% Mg, at 3.6×10¹⁴ cations/cm²", "family": "thinner and thicker dipole layers between amorphous silica and largely crystalline hafnia", "design": {"dopant": "Mg", "codopant": "Al", "share": 50, "cations": 4}, "added_cations_1e14_per_cm2": {"Al": 1.81, "Mg": 1.81}, "method": "Learned potentials made this structure. NEP89 quenched the two films, and PET-MAD relaxed them, and then, with every mass set to 25 u, melted the middle of the stack at 5000 K, held it at 3200 K for 4.5 ps, cooled it to 1400 K in 9 ps and then to 100 K, and relaxed it. r²SCAN at 500 eV (PAW, Γ point, dipole correction) then relaxed it for up to 12 steps, towards 0.12 eV/Å. Atoms tagged 0 stayed where the potentials put them, and those tagged 2 moved as one body. The undoped stacks' and crystalline oxides' values were calculated beforehand in the DFT code, with the same PAW files. A threshold shift is the vacuum step of a blank, which is the same stack with a layer of HfO₂, less this stack's. The blank's layer has as many cations as this one. What HSE06 adds to the blank is taken from a blank with eight. No cell was tested for whether bonds still join the silica to the hafnia.", "check_against_measurements": "At this dose the method failed its check. With La, Al and Y, mean shifts from the blank were 0.165 V off, where predicting no shift gives 0.166, though the three came out in the measured order. From the stack with no layer, which wasn't the check's zero, they were 0.05 V off. The measured values were interpolated or scaled from other doses, and the other elements and quantities are unchecked at this one. Measured with Al alone, in other stacks: +40 mV for each 10¹⁴/cm² (Suarez-Segovia et al., IEEE Electron Device Letters), and +0.12 V for 0.56 nm of its oxide (Zheng et al., IEEE Transactions on Electron Devices, 2022). Measured with Mg alone, in other stacks: −0.2 V (Ritzenthaler et al., ICICDT 2015) and −0.5 V (Sato et al., VLSI Symposium 2008), both at unknown doses.", "limits": "There is no silicon channel, gate metal or fixed charge, and the layer was put at the interface by hand. The potentials have no explicit long-range electrostatics. PET-MAD's energies favour large dipoles more than r²SCAN's do, so it probably exaggerates differences between layers. The slab's free faces can set its gap. The melt's height is fixed by an assumed volume for each oxide, which the added thickness mostly repeats.", "note": "This is one small glass. Its step scatters from glass to glass by 0.6 to 1.2 V, depending on the layer, so only the mean of many is a prediction. A state's shares are as the DFT code divides it among the atoms, and another division would give other shares.", "zero_of_the_shifts": "The blank only adds HfO₂ to HfO₂, which should shift nothing, yet its vacuum step lies 0.21 ± 0.05 V from that of the stack with no layer, for an unknown cause. So the zero of these shifts is unsure by about that much, and those from the blank were mostly more negative than the measured ones. This layer's mean shift is negative from the blank and positive from the stack with no layer, so the calculation doesn't show which way it moves a threshold.", "threshold_shift_of_all_cells_V": {"mean": -0.054, "standard_error": 0.075, "cells": 126, "mean_from_the_stack_with_no_layer": 0.156}, "r2SCAN": {"vacuum_step_hafnia_less_silica_eV": -0.656, "slab_gap_eV": 4.486, "highest_filled_state_shares": {"O": 0.95, "Si": 0.02, "Hf": 0.02, "Mg": 0.0, "Al": 0.0}, "lowest_empty_state_shares": {"O": 0.41, "Si": 0.02, "Hf": 0.57, "Mg": 0.0, "Al": 0.0}, "threshold_shift_V": -0.332, "largest_force_left_eV_per_angstrom": 0.109, "dopants": {"Al": {"effective_coordination_number": 3.74, "oxygen_bond_angstrom": 1.748, "share_of_its_oxygens_on_Si": 0.62, "share_of_its_oxygens_on_Hf": 0.62}, "Mg": {"effective_coordination_number": 4.33, "oxygen_bond_angstrom": 2.046, "share_of_its_oxygens_on_Si": 0.33, "share_of_its_oxygens_on_Hf": 1.0}}, "Si_O_Si_bridges": 42, "oxygens_on_one_Si": 11, "O_O_bonds": 0}, "structure_from_the_learned_potentials": {"cell_angstrom": [10.5, 10.5, 27.0], "elements": "O O O O O O Si O O O O Si O Si O O O O O O Si Si O O O Si O O Si Si O O Si O O O Si Si O O O Si O Si O Si O O O O O Si Si Si O O Si Si O Si O Si O Si O O O Si O O O Si O O O Hf O O O Hf Hf Hf O O O Hf Hf O O O O O O O O O O O Hf O O Hf O Hf O Hf O O Hf Hf O O Hf O O Hf Hf Hf O O O O O Hf Hf Hf O O O O O O Hf O O O Hf Hf O O Hf Hf O O O Mg O O O Al O Mg Al", "tags": "100011010110110101000100011010111101001101001011100110001101101100100010121122221211212212122221111112212112212121122112222121111212211211122212111111111", "positions_angstrom": [[3.337, 5.8, 14.428], [0.661, 9.747, 7.982], [6.392, 0.08, 5.717], [7.056, 6.276, 7.606], [6.79, 2.313, 11.026], [6.599, 4.405, 9.463], [3.548, 4.322, 8.228], [1.968, 0.533, 13.031], [1.014, 5.761, 5.359], [7.542, 0.507, 14.301], [3.31, 8.934, 15.978], [2.032, 4.522, 5.658], [4.438, 6.715, 11.492], [7.379, 8.969, 9.515], [0.21, 8.219, 5.864], [8.717, 2.046, 9.279], [8.786, 9.761, 6.706], [3.525, 5.274, 9.533], [6.623, 9.384, 8.131], [3.448, 2.837, 8.876], [7.683, 5.137, 8.537], [5.632, 7.737, 11.898], [4.848, 4.446, 7.259], [6.923, 8.059, 5.781], [3.56, 4.6, 5.006], [9.813, 6.951, 9.173], [4.998, 4.159, 11.491], [0.083, 6.417, 7.77], [1.482, 10.486, 9.149], [8.781, 2.547, 7.731], [9.378, 6.678, 12.429], [2.556, 4.889, 12.066], [8.753, 1.313, 13.566], [5.004, 8.888, 12.798], [0.452, 0.403, 5.603], [0.81, 4.822, 14.306], [10.4, 6.648, 6.16], [6.131, 1.59, 6.284], [0.371, 7.256, 10.375], [6.754, 7.009, 12.849], [1.228, 3.154, 5.209], [2.371, 4.654, 13.69], [7.602, 1.926, 6.843], [0.953, 1.858, 6.17], [8.808, 8.256, 9.109], [5.069, 4.354, 5.652], [8.794, 5.756, 9.554], [6.435, 8.093, 10.496], [5.966, 1.461, 16.493], [2.431, 1.623, 6.779], [10.278, 2.245, 7.224], [0.697, 10.118, 13.32], [8.047, 1.36, 10.601], [3.51, 1.493, 7.971], [5.62, 2.829, 5.332], [5.017, 1.381, 7.437], [7.972, 5.978, 12.862], [6.511, 3.903, 11.013], [8.871, 6.285, 5.674], [3.842, 5.258, 11.143], [0.827, 0.524, 10.395], [7.275, 6.494, 6.015], [7.59, 4.713, 11.911], [0.18, 7.56, 11.988], [2.263, 4.556, 7.27], [8.531, 4.134, 7.599], [7.585, 10.374, 10.249], [10.399, 9.663, 6.536], [6.222, 5.468, 5.26], [3.064, 0.186, 8.78], [8.236, 5.404, 14.381], [7.186, 9.444, 6.596], [9.207, 9.373, 16.228], [4.093, 10.27, 21.982], [9.296, 1.413, 16.397], [9.363, 8.07, 17.824], [9.33, 2.623, 19.98], [7.589, 7.83, 21.936], [7.595, 10.273, 21.985], [5.84, 3.871, 21.564], [6.018, 2.837, 17.88], [7.592, 1.212, 20.46], [7.567, 9.226, 18.085], [0.548, 3.931, 18.287], [4.091, 2.577, 21.932], [9.372, 2.796, 17.874], [4.096, 6.457, 20.459], [9.342, 0.093, 20.171], [1.095, 9.259, 14.686], [4.09, 5.02, 21.99], [1.5, 7.284, 12.869], [2.336, 2.617, 19.979], [0.596, 5.017, 21.994], [9.337, 7.871, 19.979], [5.844, 0.094, 20.167], [4.066, 6.724, 18.188], [7.654, 1.465, 18.343], [2.213, 1.262, 16.088], [0.348, 0.086, 16.294], [7.534, 6.71, 18.3], [0.661, 6.724, 18.39], [5.845, 9.122, 21.557], [5.838, 2.62, 19.976], [4.269, 0.231, 16.564], [7.59, 5.022, 21.994], [2.178, 2.666, 17.833], [4.294, 0.676, 14.585], [0.586, 2.575, 21.935], [9.339, 3.872, 21.569], [5.84, 8.094, 17.78], [5.844, 5.341, 20.175], [0.756, 9.211, 17.72], [7.592, 6.46, 20.464], [4.04, 1.791, 18.176], [5.924, 9.508, 16.113], [2.346, 9.119, 21.557], [0.596, 6.454, 20.462], [7.612, 0.163, 16.605], [0.585, 1.375, 18.216], [2.352, 7.866, 19.972], [7.585, 2.579, 21.937], [4.099, 7.828, 21.93], [9.344, 5.345, 20.182], [2.525, 8.107, 17.83], [4.092, 1.208, 20.457], [0.675, 5.384, 16.846], [10.144, 0.597, 14.117], [8.896, 2.863, 13.842], [2.55, 4.336, 16.834], [0.601, 7.825, 21.929], [5.974, 6.8, 16.237], [2.344, 5.339, 20.172], [9.343, 9.124, 21.562], [1.886, 6.938, 16.192], [9.38, 6.568, 16.532], [0.594, 10.266, 21.988], [7.483, 5.534, 16.572], [2.572, 7.747, 14.506], [5.671, 4.307, 16.632], [2.34, 0.091, 20.168], [0.591, 1.207, 20.462], [2.342, 3.871, 21.565], [10.438, 9.16, 12.254], [5.845, 7.87, 19.972], [9.63, 4.087, 16.227], [4.164, 5.514, 16.369], [8.889, 1.17, 11.955], [2.84, 3.17, 14.022], [4.172, 9.398, 18.208], [9.63, 4.237, 14.483], [7.734, 4.008, 17.984], [5.798, 10.111, 14.018], [2.819, 1.483, 14.222]]}, "structure_after_r2SCAN": {"cell_angstrom": [10.5, 10.5, 27.0], "elements": "O O O O O O Si O O O O Si O Si O O O O O O Si Si O O O Si O O Si Si O O Si O O O Si Si O O O Si O Si O Si O O O O O Si Si Si O O Si Si O Si O Si O Si O O O Si O O O Si O O O Hf O O O Hf Hf Hf O O O Hf Hf O O O O O O O O O O O Hf O O Hf O Hf O Hf O O Hf Hf O O Hf O O Hf Hf Hf O O O O O Hf Hf Hf O O O O O O Hf O O O Hf Hf O O Hf Hf O O O Mg O O O Al O Mg Al", "tags": "100011010110110101000100011010111101001101001011100110001101101100100010121122221211212212122221111112212112212121122112222121111212211211122212111111111", "positions_angstrom": [[3.684, 5.76, 14.133], [0.661, 9.747, 7.982], [6.392, 0.08, 5.717], [7.056, 6.276, 7.606], [6.924, 2.305, 11.092], [6.622, 4.36, 9.446], [3.548, 4.322, 8.228], [2.372, 0.485, 12.742], [1.014, 5.761, 5.359], [7.928, 0.416, 14.111], [3.703, 8.957, 15.722], [2.032, 4.522, 5.658], [4.608, 6.586, 11.444], [7.379, 8.993, 9.521], [0.21, 8.219, 5.864], [8.746, 2.042, 9.254], [8.786, 9.761, 6.706], [3.591, 5.312, 9.482], [6.623, 9.384, 8.131], [3.448, 2.837, 8.876], [7.683, 5.137, 8.537], [5.714, 7.636, 11.916], [4.848, 4.446, 7.259], [6.923, 8.059, 5.781], [3.56, 4.6, 5.006], [9.824, 6.954, 9.162], [5.044, 4.05, 11.434], [0.083, 6.417, 7.77], [1.482, 10.507, 9.132], [8.781, 2.547, 7.731], [9.589, 6.683, 12.308], [2.608, 4.829, 11.912], [9.108, 1.29, 13.41], [4.945, 8.591, 12.989], [0.452, 0.403, 5.603], [1.109, 4.819, 14.206], [10.4, 6.648, 6.16], [6.131, 1.59, 6.284], [0.481, 7.263, 10.255], [6.995, 7.097, 12.779], [1.228, 3.154, 5.209], [2.638, 4.619, 13.545], [7.602, 1.926, 6.843], [0.953, 1.858, 6.17], [8.796, 8.251, 9.14], [5.069, 4.354, 5.652], [8.793, 5.769, 9.55], [6.391, 8.191, 10.528], [6.38, 1.445, 16.226], [2.431, 1.623, 6.779], [10.278, 2.245, 7.224], [1.073, 10.125, 13.093], [8.143, 1.354, 10.584], [3.51, 1.493, 7.971], [5.62, 2.829, 5.332], [5.017, 1.381, 7.437], [8.174, 6.005, 12.748], [6.582, 3.873, 11.003], [8.871, 6.285, 5.674], [3.93, 5.178, 11.068], [0.826, 0.64, 10.333], [7.275, 6.494, 6.015], [7.639, 4.767, 11.842], [0.41, 7.558, 11.878], [2.263, 4.556, 7.27], [8.531, 4.134, 7.599], [7.597, 10.392, 10.256], [10.399, 9.663, 6.536], [6.222, 5.468, 5.26], [3.064, 0.186, 8.78], [8.507, 5.384, 14.217], [7.186, 9.444, 6.596], [9.645, 9.389, 15.972], [4.528, 10.281, 21.703], [9.709, 1.425, 16.13], [9.797, 8.08, 17.549], [9.764, 2.635, 19.701], [8.024, 7.841, 21.657], [8.03, 10.284, 21.705], [6.275, 3.882, 21.285], [6.425, 2.821, 17.61], [8.027, 1.224, 20.18], [7.989, 9.22, 17.817], [0.965, 3.932, 17.965], [4.525, 2.588, 21.652], [9.771, 2.802, 17.613], [4.53, 6.469, 20.179], [9.777, 0.105, 19.891], [1.525, 9.28, 14.442], [4.524, 5.032, 21.711], [1.78, 7.278, 12.674], [2.77, 2.628, 19.7], [1.03, 5.028, 21.715], [9.772, 7.882, 19.7], [6.279, 0.106, 19.888], [4.495, 6.729, 17.924], [8.073, 1.462, 18.07], [2.644, 1.249, 15.82], [0.778, 0.097, 16.063], [7.973, 6.719, 18.041], [1.101, 6.728, 18.099], [6.28, 9.134, 21.277], [6.273, 2.632, 19.697], [4.665, 0.245, 16.316], [8.025, 5.033, 21.715], [2.596, 2.682, 17.555], [4.716, 0.667, 14.305], [1.02, 2.586, 21.656], [9.774, 3.883, 21.29], [6.251, 8.093, 17.512], [6.279, 5.353, 19.895], [1.183, 9.217, 17.468], [8.027, 6.472, 20.185], [4.46, 1.8, 17.905], [6.326, 9.491, 15.862], [2.781, 9.131, 21.278], [1.031, 6.466, 20.183], [8.03, 0.153, 16.358], [1.007, 1.385, 17.938], [2.786, 7.878, 19.693], [8.02, 2.59, 21.658], [4.534, 7.839, 21.651], [9.778, 5.356, 19.903], [2.941, 8.093, 17.538], [4.527, 1.22, 20.178], [1.085, 5.409, 16.543], [10.561, 0.647, 13.883], [9.195, 2.852, 13.665], [2.975, 4.333, 16.549], [1.035, 7.837, 21.65], [6.39, 6.789, 15.986], [2.778, 5.35, 19.893], [9.778, 9.135, 21.283], [2.359, 6.929, 15.902], [9.807, 6.603, 16.248], [1.028, 10.278, 21.708], [7.896, 5.508, 16.384], [3.058, 7.8, 14.173], [6.083, 4.301, 16.383], [2.775, 0.102, 19.889], [1.026, 1.218, 20.182], [2.776, 3.882, 21.285], [10.704, 9.162, 12.112], [6.28, 7.881, 19.693], [9.907, 4.14, 16.026], [4.574, 5.517, 16.096], [9.131, 1.143, 11.806], [3.119, 3.131, 13.815], [4.595, 9.411, 17.935], [9.914, 4.236, 14.296], [8.118, 4.001, 17.797], [6.154, 9.96, 13.886], [3.218, 1.439, 13.954]]}, "run_times": ["melt and quench of 2 cells with the learned potential PET-MAD, 64 runs (153 atoms): 1,910 to 5,342 s each on 4 vCPUs (AMD EPYC, Intel Xeon).", "r²SCAN relaxation, 128 runs (153 atoms): 105 to 599 s each on 16 vCPUs (AMD EPYC, Intel Xeon).", "HSE06 single point, 3 runs (153 atoms): 315 to 392 s each on 16 vCPUs (AMD EPYC)."]}